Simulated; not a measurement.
{"formula": "Cu6Ga6Sn", "space_group": "Immm", "property": "Bader charges", "method": {"name": "r²SCAN, with Bader's analysis of the density", "program": "our DFT code", "known_error": "In our tests on over 100 crystals, our DFT code's and VASP's mean charges of an element differed by 0.01 e in the median, and by about 0.3 e at most, in perchlorates, where our DFT code's match a calculation with all the electrons."}, "notes": ["Sites are numbered by element in the order of the structure's list, and are given only where an element's atoms differ by 0.05 e or more.", "A Bader charge is not an oxidation state: in a salt it's usually smaller, and in an alloy it also counts how the atoms share the space.", "Our own script averages the atoms' charges, and gives any maximum of the density on a bond between two like atoms of a non-metal or metalloid to those atoms.", "Electrons between the atoms, as in an electride, count as an atom's unless the density has a maximum there.", "The values leave out spin–orbit coupling.", "The remaining notes are on the crystal's structure and ground state.", "r²SCAN puts grey tin, the reference for Sn, about 0.1 eV per atom too far below white tin, the metal (against the real difference in Mehl et al., arXiv:2010.07168). So a metal's formation energy can be about 0.1 eV too high for each Sn atom, as our fit to measured intermetallics also finds, with a wide scatter. That changes its energy above the hull only where elemental Sn is a competing phase."], "values": {"mean_charges_e": {"Cu": -0.16, "Ga": 0.1, "Sn": 0.37}, "charges_of_unlike_sites_e": {"Ga1": 0.07, "Ga2": 0.08, "Ga3": 0.14}, "mean_basin_volumes_Å3": {"Cu": 12.9, "Ga": 15.2, "Sn": 21.1}}, "structure": {"cell": {"a": 5.057, "b": 8.561, "c": 8.784}, "sites": [["Cu", "4g", 0, 0.2448, 0], ["Cu", "8k", 0.25, 0.25, 0.25], ["Ga", "4h", 0, 0.1508, 0.5], ["Ga", "4i", 0, 0, 0.1869], ["Ga", "4j", 0.5, 0, 0.3454], ["Sn", "2b", 0, 0.5, 0.5]], "relaxed_in": "r²SCAN", "starting_structure": "a calculated one from the Alexandria database"}, "ground_state": {"method": "r²SCAN", "program": "our DFT code", "energy_above_hull_meV_per_atom": 98, "magnetic_order": "none"}, "run_times": {"this_property": ["Our DFT code, r²SCAN single point with Bader charges (13 atoms, 500 k-points): 12 s on 16 vCPUs (AMD EPYC)."]}}